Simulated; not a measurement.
{"formula": "C12H20ClN5", "space_group": "P-1", "property": "electric field gradients and quadrupole couplings", "method": {"name": "r²SCAN+rVV10", "program": "dft", "known_error": "In our tests on 74 crystals, 83 quadrupole couplings of various elements lay typically 10% from the measured ones, and within 25% four times in five, though small ones can be far off."}, "notes": ["The gradients are for atoms at rest. Vzz is the tensor's principal value of largest size. A coupling is the size of eQVzz/h, for the isotope's tabulated quadrupole moment Q (Stone, IAEA, INDC(NDS)-0833, 2021). A site's number counts its element's sites in the structure's order.", "Our tests had no ²H, and no ¹⁴N in a molecule. Where water or a CH₃, NH₃ or NH₄ group turns, a measured coupling is an average, and can be far smaller.", "The remaining notes are on the crystal's structure and ground state.", "In a crystal of molecules, the gap in r²SCAN+rVV10 was typically 35 to 45% narrower than by G₀W₀ in our tests."], "caution": "Some of these results are doubtful; see the notes after them.", "structure": {"cell": {"a": 8.603, "b": 8.722, "c": 9.182, "alpha": 90.54, "beta": 110.04, "gamma": 94.83}, "sites": [["C", "2i", 0.0232, 0.138, 0.2204], ["C", "2i", 0.0651, 0.0231, 0.8281], ["C", "2i", 0.0602, 0.272, 0.4684], ["C", "2i", 0.0909, 0.3849, 0.6956], ["C", "2i", 0.219, 0.7802, 0.7276], ["C", "2i", 0.253, 0.0181, 0.8951], ["C", "2i", 0.3127, 0.9386, 0.778], ["C", "2i", 0.317, 0.3333, 0.6463], ["C", "2i", 0.3492, 0.8622, 0.3569], ["C", "2i", 0.378, 0.4148, 0.1723], ["C", "2i", 0.4123, 0.5871, 0.1592], ["C", "2i", 0.4312, 0.7147, 0.4094], ["H", "2i", -0.0002, 0.2104, 0.119], ["H", "2i", 0.0188, 0.0765, 0.9114], ["H", "2i", 0.0323, 0.0931, 0.7256], ["H", "2i", 0.1568, 0.1355, 0.2748], ["H", "2i", 0.248, 0.7052, 0.8271], ["H", "2i", 0.2523, 0.7249, 0.6373], ["H", "2i", 0.2852, 0.9537, 1.0021], ["H", "2i", 0.2587, 0.8473, 0.2394], ["H", "2i", 0.2926, 0.009, 0.6761], ["H", "2i", 0.3152, 0.1344, 0.9261], ["H", "2i", 0.2822, 0.8934, 0.4328], ["H", "2i", 0.296, 0.3642, 0.0604], ["H", "2i", 0.296, 0.6414, 0.1215], ["H", "2i", 0.3184, 0.3912, 0.2584], ["H", "2i", 0.3369, 0.6226, 0.4107], ["H", "2i", 0.4458, 0.9255, 0.8272], ["H", "2i", 0.4416, 0.957, 0.3599], ["H", "2i", 0.473, 0.6094, 0.0741], ["H", "2i", 0.4941, 0.3603, 0.2061], ["H", "2i", 0.4777, 0.2686, 0.4741], ["N", "2i", 0.0155, 0.6689, 0.4381], ["N", "2i", 0.04, 0.7905, 0.67], ["N", "2i", 0.2248, 0.2698, 0.5066], ["N", "2i", 0.2534, 0.3939, 0.7491], ["N", "2i", 0.4835, 0.3373, 0.6925], ["Cl", "2i", 0.0007, 0.4527, 0.8261]], "relaxed_in": "r²SCAN+rVV10", "starting_structure": "a measured one from the Crystallography Open Database"}, "values": {"sites": {"C1": {"Vzz_1e21_V_per_m2": 3.07, "asymmetry": 0.38}, "C2": {"Vzz_1e21_V_per_m2": -0.51, "asymmetry": 0.93}, "C3": {"Vzz_1e21_V_per_m2": 2.28, "asymmetry": 0.18}, "C4": {"Vzz_1e21_V_per_m2": -2.84, "asymmetry": 0.04}, "C5": {"Vzz_1e21_V_per_m2": 3.19, "asymmetry": 0.33}, "C6": {"Vzz_1e21_V_per_m2": -0.46, "asymmetry": 0.1}, "C7": {"Vzz_1e21_V_per_m2": -0.45, "asymmetry": 0.71}, "C8": {"Vzz_1e21_V_per_m2": 2.29, "asymmetry": 0.18}, "C9": {"Vzz_1e21_V_per_m2": 0.61, "asymmetry": 0.24}, "C10": {"Vzz_1e21_V_per_m2": 0.75, "asymmetry": 0.22}, "C11": {"Vzz_1e21_V_per_m2": 3.19, "asymmetry": 0.34}, "C12": {"Vzz_1e21_V_per_m2": 3.26, "asymmetry": 0.4}, "H1": {"Vzz_1e21_V_per_m2": 2.61, "asymmetry": 0.06, "isotope": "2H", "quadrupole_coupling_size_MHz": 0.18, "highest_NQR_line_MHz": 0.138}, "H2": {"Vzz_1e21_V_per_m2": 2.8, "asymmetry": 0.02, "isotope": "2H", "quadrupole_coupling_size_MHz": 0.193, "highest_NQR_line_MHz": 0.146}, "H3": {"Vzz_1e21_V_per_m2": 2.72, "asymmetry": 0.02, "isotope": "2H", "quadrupole_coupling_size_MHz": 0.188, "highest_NQR_line_MHz": 0.142}, "H4": {"Vzz_1e21_V_per_m2": 2.73, "asymmetry": 0.04, "isotope": "2H", "quadrupole_coupling_size_MHz": 0.189, "highest_NQR_line_MHz": 0.144}, "H5": {"Vzz_1e21_V_per_m2": 2.61, "asymmetry": 0.07, "isotope": "2H", "quadrupole_coupling_size_MHz": 0.181, "highest_NQR_line_MHz": 0.138}, "H6": {"Vzz_1e21_V_per_m2": 2.74, "asymmetry": 0.05, "isotope": "2H", "quadrupole_coupling_size_MHz": 0.189, "highest_NQR_line_MHz": 0.144}, "H7": {"Vzz_1e21_V_per_m2": 2.69, "asymmetry": 0.01, "isotope": "2H", "quadrupole_coupling_size_MHz": 0.186, "highest_NQR_line_MHz": 0.14}, "H8": {"Vzz_1e21_V_per_m2": 2.82, "asymmetry": 0.03, "isotope": "2H", "quadrupole_coupling_size_MHz": 0.195, "highest_NQR_line_MHz": 0.148}, "H9": {"Vzz_1e21_V_per_m2": 2.68, "asymmetry": 0.02, "isotope": "2H", "quadrupole_coupling_size_MHz": 0.185, "highest_NQR_line_MHz": 0.14}, "H10": {"Vzz_1e21_V_per_m2": 2.74, "asymmetry": 0.01, "isotope": "2H", "quadrupole_coupling_size_MHz": 0.19, "highest_NQR_line_MHz": 0.143}, "H11": {"Vzz_1e21_V_per_m2": 2.82, "asymmetry": 0.03, "isotope": "2H", "quadrupole_coupling_size_MHz": 0.195, "highest_NQR_line_MHz": 0.148}, "H12": {"Vzz_1e21_V_per_m2": 2.79, "asymmetry": 0.02, "isotope": "2H", "quadrupole_coupling_size_MHz": 0.193, "highest_NQR_line_MHz": 0.146}, "H13": {"Vzz_1e21_V_per_m2": 2.73, "asymmetry": 0.07, "isotope": "2H", "quadrupole_coupling_size_MHz": 0.188, "highest_NQR_line_MHz": 0.145}, "H14": {"Vzz_1e21_V_per_m2": 2.75, "asymmetry": 0.03, "isotope": "2H", "quadrupole_coupling_size_MHz": 0.19, "highest_NQR_line_MHz": 0.144}, "H15": {"Vzz_1e21_V_per_m2": 2.64, "asymmetry": 0.07, "isotope": "2H", "quadrupole_coupling_size_MHz": 0.182, "highest_NQR_line_MHz": 0.14}, "H16": {"Vzz_1e21_V_per_m2": 2.76, "asymmetry": 0.02, "isotope": "2H", "quadrupole_coupling_size_MHz": 0.191, "highest_NQR_line_MHz": 0.144}, "H17": {"Vzz_1e21_V_per_m2": 2.83, "asymmetry": 0.02, "isotope": "2H", "quadrupole_coupling_size_MHz": 0.196, "highest_NQR_line_MHz": 0.148}, "H18": {"Vzz_1e21_V_per_m2": 2.74, "asymmetry": 0.06, "isotope": "2H", "quadrupole_coupling_size_MHz": 0.19, "highest_NQR_line_MHz": 0.145}, "H19": {"Vzz_1e21_V_per_m2": 2.84, "asymmetry": 0.02, "isotope": "2H", "quadrupole_coupling_size_MHz": 0.196, "highest_NQR_line_MHz": 0.148}, "H20": {"Vzz_1e21_V_per_m2": 2.74, "asymmetry": 0.06, "isotope": "2H", "quadrupole_coupling_size_MHz": 0.189, "highest_NQR_line_MHz": 0.145}, "N1": {"Vzz_1e21_V_per_m2": -6.77, "asymmetry": 0.66, "isotope": "14N", "quadrupole_coupling_size_MHz": 3.35, "highest_NQR_line_MHz": 3.06}, "N2": {"Vzz_1e21_V_per_m2": -8.95, "asymmetry": 0.09, "isotope": "14N", "quadrupole_coupling_size_MHz": 4.42, "highest_NQR_line_MHz": 3.42}, "N3": {"Vzz_1e21_V_per_m2": -6.93, "asymmetry": 0.71, "isotope": "14N", "quadrupole_coupling_size_MHz": 3.43, "highest_NQR_line_MHz": 3.18}, "N4": {"Vzz_1e21_V_per_m2": -6.86, "asymmetry": 0.62, "isotope": "14N", "quadrupole_coupling_size_MHz": 3.39, "highest_NQR_line_MHz": 3.07}, "N5": {"Vzz_1e21_V_per_m2": -8.85, "asymmetry": 0.05, "isotope": "14N", "quadrupole_coupling_size_MHz": 4.37, "highest_NQR_line_MHz": 3.34}, "Cl": {"Vzz_1e21_V_per_m2": 32.8, "asymmetry": 0.21, "Vzz_axis": "towards a neighbouring C", "isotope": "35Cl", "quadrupole_coupling_size_MHz": 64.8, "highest_NQR_line_MHz": 32.6}}}, "ground_state": {"method": "r²SCAN+rVV10", "program": "dft", "energy_above_hull_meV_per_atom": 157, "magnetic_order": "none"}, "notes_on_the_results": {"notes": ["By Löwdin's projections, Cl's p orbital along the axis of Vzz holds 1.30 electrons, and the two across it 1.93 each on average. These counts move charge from anions to cations, so they compare only between sites with like neighbours, and to about 0.03 electron. In our tests such counts followed large changes of a gradient, but not always those of about 10%.", "Where the asymmetry is near 1, Vzz's sign and axis say little.", "The remaining notes are on the crystal's structure and ground state.", "Its volume ends 5% smaller than in the measured structure from which it began. The calculation leaves out thermal and zero-point expansion."]}, "run_times": {"this_property": ["r²SCAN+rVV10 single point with electric field gradients (76 atoms, 75 k-points): 21 s on 16 vCPUs (AMD EPYC).", "r²SCAN+rVV10 single point (76 atoms, 75 k-points): 27 s on 16 vCPUs (AMD EPYC).", "Together these used 13 vCPU-minutes."]}}